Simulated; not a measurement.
{"formula": "C14H19NO2", "space_group": "P2_1", "property": "Bader charges", "method": {"name": "r²SCAN+rVV10, with Bader's analysis of the density", "program": "our DFT code", "known_error": "In our tests on over 100 crystals, our DFT code's and VASP's mean charges of an element differed by 0.01 e in the median, and by about 0.3 e at most, in perchlorates, where our DFT code's match a calculation with all the electrons."}, "notes": ["Sites are numbered by element in the order of the structure's list, and are given only where an element's atoms differ by 0.05 e or more.", "A Bader charge is not an oxidation state: in a salt it's usually smaller, and in an alloy it also counts how the atoms share the space.", "Our own script averages the atoms' charges, and gives any maximum of the density on a bond between two like atoms of a non-metal or metalloid to those atoms.", "The remaining notes are on the crystal's structure and ground state.", "In a crystal of molecules, the gap in r²SCAN+rVV10 was typically 35 to 45% narrower than by G₀W₀ in our tests."], "values": {"mean_charges_e": {"C": 0.15, "H": 0.09, "O": -1.23, "N": -1.35}, "charges_of_unlike_sites_e": {"C1": -0.02, "C2": -0.05, "C3": -0.02, "C4": -0.04, "C5": -0.04, "C6": -0.03, "C7": -0.03, "C8": -0.03, "C9": 0.04, "C10": -0.03, "C11": -0.02, "C12": 0.37, "C13": 1.5, "C14": 0.54, "H1": 0.04, "H2": 0.02, "H3": 0.0, "H4": 0.03, "H5": 0.0, "H6": 0.05, "H7": 0.01, "H8": 0.06, "H9": 0.01, "H10": 0.06, "H11": -0.01, "H12": 0.0, "H13": 0.03, "H14": 0.05, "H15": 0.1, "H16": 0.04, "H17": 0.64, "H18": 0.47, "H19": 0.05}, "mean_basin_volumes_Å3": {"C": 9.7, "H": 6.2, "O": 16.5, "N": 14.0}}, "structure": {"cell": {"a": 8.151, "b": 9.436, "c": 8.677, "beta": 110.59}, "sites": [["C", "2a", 0.023, 0, 0.4123], ["C", "2a", 0.0596, 0.5688, 0.4786], ["C", "2a", 0.1684, 0.6937, 0.2256], ["C", "2a", 0.2009, 0.2144, 0.1407], ["C", "2a", 0.2032, 0.6501, 0.5262], ["C", "2a", 0.2208, 0.0751, 0.0976], ["C", "2a", 0.249, 0.3244, 0.0588], ["C", "2a", 0.3018, 0.6883, 0.7029], ["C", "2a", 0.2834, 0.7063, 0.4059], ["C", "2a", 0.2886, 0.0467, 0.9749], ["C", "2a", 0.3164, 0.298, 0.9352], ["C", "2a", 0.3373, 0.1578, 0.8932], ["C", "2a", 0.4444, 0.2073, 0.6637], ["C", "2a", 0.4638, 0.6338, 0.4393], ["H", "2a", 0.0136, 0.8846, 0.4201], ["H", "2a", -0.0033, 0.5459, 0.3483], ["H", "2a", 0.0389, 0.5293, 0.7169], ["H", "2a", 0.0449, 0.7498, 0.2009], ["H", "2a", 0.1631, 0.025, 0.4513], ["H", "2a", 0.1491, 0.2374, 0.2374], ["H", "2a", 0.1367, 0.5837, 0.1896], ["H", "2a", 0.1844, -0.0123, 0.16], ["H", "2a", 0.2168, 0.6938, 0.7757], ["H", "2a", 0.2353, 0.4331, 0.0922], ["H", "2a", 0.2335, 0.7384, 0.1458], ["H", "2a", 0.367, 0.7906, 0.7104], ["H", "2a", 0.3143, 0.8184, 0.4351], ["H", "2a", 0.3055, 0.9379, 0.9422], ["H", "2a", 0.3518, 0.3839, 0.871], ["H", "2a", 0.4052, 0.6112, 0.7624], ["H", "2a", 0.4272, 0.435, 0.4906], ["H", "2a", 0.4419, 0.0195, 0.7657], ["H", "2a", 0.4542, 0.1517, 0.4314], ["O", "2a", 0.4104, 0.3351, 0.6476], ["O", "2a", 0.4481, 0.4882, 0.4013], ["N", "2a", 0.4099, 0.1224, 0.774]], "relaxed_in": "r²SCAN+rVV10", "starting_structure": "a measured one from the Crystallography Open Database"}, "ground_state": {"method": "r²SCAN+rVV10", "program": "our DFT code", "energy_above_hull_meV_per_atom": 137, "magnetic_order": "none"}, "notes_on_the_results": {"notes": ["The basins leave out 4% of the cell, where the density is under 0.001 electrons per bohr³.", "The remaining notes are on the crystal's structure and ground state.", "Its volume ends 6% smaller than in the measured structure from which it began. The calculation leaves out thermal and zero-point expansion."]}, "run_times": {"this_property": ["Our DFT code, r²SCAN+rVV10 single point with Bader charges (72 atoms, 72 k-points): 26 s on 16 vCPUs (AMD EPYC)."]}}